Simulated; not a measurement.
{"formula": "La3Pd6Ag2", "space_group": "Im-3m", "property": "optical response and colour of a metal", "method": {"name": "r²SCAN", "program": "dft", "known_error": "In our tests on 21 metals, its reflectance near 633 nm missed the measured one by 4 percentage points in the median, but by 19 to 28 in copper, TiN and AuAl₂, and in an earlier test by 38 in VN."}, "notes": ["The spectrum is that of independent particles, without local fields or spin–orbit coupling. The free electrons' damping isn't calculated, but taken as 0.1 eV. The transitions between bands are smeared by 0.1 eV, and their lifetimes, which would smooth peaks and dips, are left out.", "A reflectance is a flat surface's at normal incidence, and the colour is that of its mirror reflection in daylight. They and ε are means over polarisations. The film is free-standing and has that mean ε, and the sunlight is AM1.5G. The sphere is far smaller than the wavelength, and a value for a range is a mean over photon energy.", "r²SCAN misplaces the f levels of La, so the transitions from or to them are unreliable.", "The lowest plasmon is taken as the first energy at which ε₁ rises through zero with an ε₂ under 2, or under 5 if that zero is sharp. The strongest peak of energy loss can lie far higher. Over 8 eV ε₁ often grazes zero, so the plasmon can be many eV wide, and another zero could have counted. Its energy hasn't been tested against measurement."], "structure": {"cell": {"a": 9.789}, "sites": [["La", "12e", 0.3028, 0, 0], ["Pd", "24h", 0, 0.3447, 0.3447], ["Ag", "8c", 0.25, 0.25, 0.25]], "relaxed_in": "r²SCAN", "starting_structure": "a calculated one from the Alexandria database"}, "values": {"unscreened_plasma_energy_of_free_electrons_eV": 1.7, "lowest_plasmon_eV": 9.56, "interband_onset_eV": null, "reflectance_percent": {"450 nm": 48, "550 nm": 51, "633 nm": 57, "650 nm": 57}, "permittivity_at_633_nm": {"ε1": -0.83, "ε2": 23}, "interband_ε2": {"0.5 eV": 34, "0.75 eV": 44, "1 eV": 39, "1.25 eV": 24, "1.5 eV": 23, "2 eV": 21, "3 eV": 13, "5 eV": 8.0}, "plasmonic_quality_−ε1/ε2_at_633_nm": 0.04, "colour_CIELAB": {"L*": 77, "a*": 2, "b*": 3, "C*": 4}, "sunlight_absorbed_by_an_opaque_piece_percent": 46, "daylight_through_a_10_nm_film_percent": 25, "absorption_of_a_small_sphere_in_water_um2_per_um3": {"400 to 700 nm": 16, "700 to 1350 nm": 4.9}, "mean_interband_ε2_from_800_to_2500_nm": 34}, "ground_state": {"method": "r²SCAN", "program": "dft", "energy_above_hull_meV_per_atom": 32, "magnetic_order": "none"}, "notes_on_the_results": {"notes": ["The mean ε₁ first rises through zero at 0.21 eV, but with an ε₂ of 68 that is too damped to count as a plasmon. The lowest zero that is sharp, or has little loss, is the plasmon at 9.56 eV.", "Up to 8 eV, the mean ε₂ of the transitions between bands has a local peak of 48 at 0.8 eV. It is already over 1 at 0.3 eV, the lowest energy that is looked at, so no onset is given. A clear window, in which it stays under 1 just above the plasmon, is looked for only where the plasmon lies under 5 eV.", "The absorption of a small sphere of it in water has no strong, clear peak between 0.5 and 5 eV, but rises to 65 μm² per μm³ by 5 eV. The sphere's plasmon needs ε₁ near −3.5 and a small ε₂."]}, "run_times": {"this_property": ["r²SCAN single point with independent-particle optics (22 atoms, 5×5×5 k-mesh, 446 bands, k·p interpolation between the k-points): 7.2 min on 4 vCPUs (Intel Xeon)."]}}